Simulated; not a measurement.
{"formula": "Sr5Al3F19", "space_group": "I4/m", "property": "Bader charges", "method": {"name": "r²SCAN, with Bader's analysis of the density", "program": "our DFT code", "known_error": "In our tests on over 100 crystals, our DFT code's and VASP's mean charges of an element differed by 0.01 e in the median, and by about 0.3 e at most, in perchlorates, where our DFT code's match a calculation with all the electrons."}, "notes": ["Sites are numbered by element in the order of the structure's list, and are given only where an element's atoms differ by 0.05 e or more.", "A Bader charge is not an oxidation state: in a salt it's usually smaller, and in an alloy it also counts how the atoms share the space.", "Our own script averages the atoms' charges, and gives any maximum of the density on a bond between two like atoms of a non-metal or metalloid to those atoms.", "The remaining notes are on the crystal's structure and ground state.", "The gap of a halide in r²SCAN is typically 25 to 35% too narrow, by our tests."], "structure": {"cell": {"a": 14.052, "c": 7.151}, "sites": [["Sr", "4d", 0, 0.5, 0.25], ["Sr", "8h", 0.0544, 0.2178, 0], ["Sr", "8h", 0.2535, 0.4239, 0], ["Al", "4e", 0, 0, 0.2523], ["Al", "8h", 0.1788, 0.6593, 0], ["F", "2a", 0, 0, 0], ["F", "2b", 0, 0, 0.5], ["F", "8h", 0.0728, 0.3831, 0], ["F", "8h", 0.1151, 0.5476, 0], ["F", "8h", 0.2327, 0.2457, 0], ["F", "16i", 0.047, 0.8818, 0.2406], ["F", "16i", 0.0949, 0.7009, 0.1748], ["F", "16i", 0.1051, 0.2441, 0.3276]], "relaxed_in": "r²SCAN", "starting_structure": "a calculated one from the Materials Project"}, "values": {"mean_charges_e": {"Sr": 1.75, "Al": 2.64, "F": -0.88}, "charges_of_unlike_sites_e": {"F1": -0.91, "F2": -0.91, "F3": -0.85, "F4": -0.88, "F5": -0.88, "F6": -0.88, "F7": -0.88, "F8": -0.88}, "mean_basin_volumes_Å3": {"Sr": 16.6, "Al": 3.0, "F": 13.7}}, "ground_state": {"method": "r²SCAN", "program": "our DFT code", "energy_above_hull_meV_per_atom": 12, "magnetic_order": "none"}, "run_times": {"this_property": ["Our DFT code, r²SCAN single point with Bader charges (54 atoms, 81 k-points): 33 s on 16 vCPUs (Intel Xeon)."]}}